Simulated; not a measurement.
{"formula": "C8H12IN3", "space_group": "P-1", "property": "Bader charges", "method": {"name": "r²SCAN+rVV10, with Bader's analysis of the density", "program": "our DFT code", "known_error": "In our tests on over 100 crystals, our DFT code's and VASP's mean charges of an element differed by 0.01 e in the median, and by about 0.3 e at most, in perchlorates, where our DFT code's match a calculation with all the electrons."}, "notes": ["Sites are numbered by element in the order of the structure's list, and are given only where an element's atoms differ by 0.05 e or more.", "A Bader charge is not an oxidation state: in a salt it's usually smaller, and in an alloy it also counts how the atoms share the space.", "Our own script averages the atoms' charges, and gives any maximum of the density on a bond between two like atoms of a non-metal or metalloid to those atoms.", "The values leave out spin–orbit coupling.", "The remaining notes are on the crystal's structure and ground state.", "In a crystal of molecules, the gap in r²SCAN+rVV10 was typically 35 to 45% narrower than by G₀W₀ in our tests.", "With spin–orbit coupling a gap in r²SCAN+rVV10 is usually too narrow, so it needn't be nearer the real one than the gap without."], "values": {"mean_charges_e": {"C": 0.45, "H": 0.1, "N": -1.34, "I": -0.75}, "charges_of_unlike_sites_e": {"C1": 0.39, "C2": 1.07, "C3": 0.41, "C4": 0.31, "C5": 0.07, "C6": 0.35, "C7": 0.03, "C8": 0.94, "H1": 0.16, "H2": 0.2, "H3": 0.07, "H4": 0.11, "H5": 0.04, "H6": 0.16, "H7": 0.08, "H8": 0.08, "H9": 0.08, "H10": 0.08, "H11": 0.1, "H12": 0.04}, "mean_basin_volumes_Å3": {"C": 9.4, "H": 6.4, "N": 15.2, "I": 57.8}}, "structure": {"cell": {"a": 7.733, "b": 7.793, "c": 8.925, "alpha": 88.33, "beta": 86.18, "gamma": 75.65}, "sites": [["C", "2i", 0.0404, 0.1817, 0.0712], ["C", "2i", 0.0419, 0.7896, 0.6877], ["C", "2i", 0.1882, 0.1184, 0.1502], ["C", "2i", 0.2459, 0.0941, 0.4262], ["C", "2i", 0.2918, 0.3822, 0.74], ["C", "2i", 0.2843, 0.6742, 0.8605], ["C", "2i", 0.3082, 0.4766, 0.8848], ["C", "2i", 0.3353, 0.1928, 0.7654], ["H", "2i", -0.0211, 0.8078, 0.0477], ["H", "2i", 0.1198, 0.7531, 0.5828], ["H", "2i", 0.1606, 0.1259, 0.5286], ["H", "2i", 0.1558, 0.4213, 0.7008], ["H", "2i", 0.2132, 0.4518, 0.9738], ["H", "2i", 0.3258, 0.0621, 0.1145], ["H", "2i", 0.3117, 0.9531, 0.4238], ["H", "2i", 0.311, 0.7349, 0.9621], ["H", "2i", 0.3443, 0.1732, 0.4181], ["H", "2i", 0.3743, 0.7026, 0.7692], ["H", "2i", 0.385, 0.4118, 0.6508], ["H", "2i", 0.4424, 0.4237, 0.923], ["N", "2i", 0.1013, 0.7625, 0.8254], ["N", "2i", 0.1332, 0.1381, 0.2997], ["N", "2i", 0.3696, 0.0421, 0.79], ["I", "2i", 0.2119, 0.6117, 0.3036]], "relaxed_in": "r²SCAN+rVV10", "starting_structure": "a measured one from the Crystallography Open Database"}, "ground_state": {"method": "r²SCAN+rVV10", "program": "our DFT code", "energy_above_hull_meV_per_atom": 191, "magnetic_order": "none"}, "run_times": {"this_property": ["Our DFT code, r²SCAN+rVV10 single point with Bader charges (48 atoms, 80 k-points): 31 s on 16 vCPUs (AMD EPYC)."]}}